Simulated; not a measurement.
{"formula": "TiCu4ZnIn2", "space_group": "P4/mmm", "property": "plasma frequency and Fermi velocity", "method": {"name": "r²SCAN", "program": "The DFT code and BoltzTraP2 26.3.1", "known_error": "In our tests on 28 metals, its plasma frequencies missed the measured ones by 13% in the median and were mostly too high, most of all in the magnets Fe and FeSn, at 1.7 and 2.6 times the measured."}, "notes": ["BoltzTraP2 interpolated the bands from 1590 irreducible k-points. The sums over the Fermi surface are at 300 K, without spin–orbit coupling. The plasma frequency is Drude's, unscreened. All electrons are taken to have one mean free path λ, which isn't calculated. Correlations that make electrons heavier are left out.", "These are the figures of the magnetic order that is given, and can change much with that order."], "caution": "The crystal's structure or ground state is in some doubt; see the notes after the results.", "values": {"plasma_frequency_eV": 3.9, "rms_fermi_velocity_1e5_m_per_s": 5.4, "resistivity_times_mean_free_path_1e-16_ohm_m2": 18.7, "lowest_plasma_frequency_eV": 3.48, "highest_plasma_frequency_eV": 4.1, "resistivity_times_mean_free_path_along_best_axis_1e-16_ohm_m2": 17.7, "resistivity_times_mean_free_path_along_worst_axis_1e-16_ohm_m2": 21.3}, "structure": {"cell": {"a": 4.2, "c": 6.729}, "sites": [["Ti", "1a", 0, 0, 0], ["Cu", "4i", 0, 0.5, 0.2571], ["Zn", "1d", 0.5, 0.5, 0.5], ["In", "1b", 0, 0, 0.5], ["In", "1c", 0.5, 0.5, 0]], "relaxed_in": "r²SCAN", "starting_structure": "a calculated one from the Open Quantum Materials Database"}, "ground_state": {"method": "r²SCAN", "program": "dft", "energy_above_hull_meV_per_atom": 72, "magnetic_order": "antiferromagnetic"}, "notes_on_the_results": {"notes": ["The plasma frequency is 4.10 eV in the ab plane and 3.48 along c, with a root mean square of 3.90. On their own k-mesh, these sums have 0.30 states per eV and atom at the Fermi level.", "The resistivity times λ is 17.7 × 10⁻¹⁶ Ω m² in the ab plane and 21.3 along c, with a harmonic mean of 18.7.", "The remaining notes are on the crystal's structure and ground state.", "Only some starts reach its moments, and DFT often gives such a metal moments that the real one lacks, so this one's may not be real."]}, "run_times": {"this_property": ["r²SCAN single point with band energies, 14 runs (16 atoms, 400 k-points, spin-polarised): from 17 s (bands at 46 k-points) to 83 s (bands at 320 k-points) on 16 vCPUs (AMD EPYC), summing to 13 min.", "BoltzTraP2, band interpolation and Boltzmann transport, 5 runs (16 atoms, 16 bands): from 6 s (46 irreducible k-points) to 29 s (1,590 irreducible k-points) on 4 vCPUs (AMD EPYC), summing to 61 s.", "Together these used 3.6 vCPU-hours."]}}